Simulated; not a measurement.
{"formula": "C8H12Br2O4", "space_group": "P2_1/c", "property": "point defect", "of": {"defect": "H vacancy", "site_is_one_of": [["H", "4e", 0.0561, 0.6211, 0.0456], ["H", "4e", 0.1754, 0.0119, 0.7186], ["H", "4e", 0.1817, 0.124, 0.9256], ["H", "4e", 0.3072, 0.0609, 0.4805], ["H", "4e", 0.2836, 0.2291, 0.0417], ["H", "4e", 0.5322, 0.1122, 0.0167]]}, "method": {"name": "DD-RSH-CAM supercell at one k-point, with the atoms held where r²SCAN+rVV10 left them after a search in PBEsol, and corrected for its size", "program": "VASP 6.6.1, with our DFT code for the band gap and the permittivities, and pydefect 0.10.1 for the correction"}, "notes": ["Charges from +3 to −1 were calculated, in a supercell of 104 atoms whose images lie 8.7 Å apart. There, at one mean-value k-point, away from Γ, VASP relaxed 13 defect structures with PBEsol, and then, with r²SCAN+rVV10, the best at each charge that the defect held. A relaxation stops, often at its first step in the second functional, once it is predicted to gain under 4 meV more in the first or 8 meV in the second, and that gain is counted. One that runs out of steps may have up to 50 meV left. The size correction (after Kumagai and Oba) uses a static permittivity of 2.8 to 3.4 by axis. Of the six sites that H has, only three were calculated.", "In our tests on nine oxides of Zn, Cd or main-group metals, DD-RSH-CAM's gap was always wider than the measured one, by 0.7 eV on average. So this gap may be too wide, and levels may lie nearer one edge or both than is given.", "The remaining notes are on the crystal's structure and ground state.", "In a crystal of molecules, the gap in r²SCAN+rVV10 was typically 35 to 45% narrower than by G₀W₀ in our tests."], "caution": "Some of these results are doubtful; see the notes after them.", "values": {"host_band_gap_eV": 8.24, "stable_charges": [1, 0, -1], "transition_levels": [{"charges": "+1/0", "above_valence_band_eV": 2.84, "below_conduction_band_eV": 5.4}, {"charges": "0/-1", "above_valence_band_eV": 4.51, "below_conduction_band_eV": 3.73}]}, "structure": {"cell": {"a": 4.365, "b": 11.834, "c": 10.459, "beta": 90.84}, "sites": [["C", "4e", 0.0575, 0.0017, 0.3161], ["C", "4e", 0.0706, 0.0411, 0.4532], ["C", "4e", 0.2302, 0.0796, 0.2286], ["C", "4e", 0.2939, 0.1398, 0.0171], ["H", "4e", 0.0561, 0.6211, 0.0456], ["H", "4e", 0.1754, 0.0119, 0.7186], ["H", "4e", 0.1817, 0.124, 0.9256], ["H", "4e", 0.3072, 0.0609, 0.4805], ["H", "4e", 0.2836, 0.2291, 0.0417], ["H", "4e", 0.5322, 0.1122, 0.0167], ["O", "4e", 0.1243, 0.0745, 0.1089], ["O", "4e", 0.4451, 0.1373, 0.2637], ["Br", "4e", 0.2585, 0.6476, 0.7928]], "relaxed_in": "r²SCAN+rVV10", "starting_structure": "a measured one from the Crystallography Open Database"}, "ground_state": {"method": "r²SCAN+rVV10", "program": "our DFT code", "energy_above_hull_meV_per_atom": 206, "magnetic_order": "none"}, "notes_on_the_results": {"notes": ["VASP then ran DD-RSH-CAM on three of the defect's structures and on the perfect cell, with the atoms held. Those are the states that were stable in r²SCAN or might become so, and the hybrid hasn't tested any other charge. The valence-band top is the perfect cell's highest level, moved by r²SCAN's step from its k-point to the true top, and the gap of 8.2 eV is DD-RSH-CAM's by our DFT code. DD-RSH-CAM's share of exact exchange falls from 100% at short range to 38% at long range, which is the inverse of the crystal's electronic permittivity, and is half way between at 0.4 Å.", "As the Fermi level rises through the gap, the defect's charge goes from +1 to 0, then −1. (+1/0) lies 2.84 eV above the valence-band top and 5.40 eV below the conduction-band bottom. (0/−1) lies 4.51 eV above the valence-band top and 3.73 eV below the conduction-band bottom.", "Counting from the valence-band top, the study from r²SCAN+rVV10's energies, in HSE06's gap of 5.7 eV, has (+1/0) at 1.32 eV; (0/−1) at 3.04 eV. That puts (+1/0) 4.36 eV and (0/−1) 2.64 eV below HSE06's conduction-band bottom.", "At a charge of +1, one H atom nearby moves 2.3 Å, into the empty site (so that the vacancy is then on that atom's site), and then has 1 C at 1.09 Å, and one Br and one C have formed a bond of 2.18 Å. At a charge of 0, with one unpaired electron and 77% of the atoms' spin on one C and one Br, one H atom nearby moves 1.6 Å, into the empty site (so that the vacancy is then on that atom's site), and then has 1 C at 1.09 Å. At a charge of −1, one H atom nearby moves 1.7 Å, into the empty site (so that the vacancy is then on that atom's site), and then has 1 C at 1.09 Å.", "At a charge of −1, DD-RSH-CAM leaves a force of 1.0 eV/Å, net of any in the perfect cell, on an atom, so that state might gain up to some tenths of an eV by relaxing.", "It didn't settle on every site, so a lower one may have been missed.", "At a charge of +1, 0 and −1 the vacancy has moved from the site that is named to a neighbouring one, which may be of another kind. Only the nearest neighbours are listed, so longer bonds may be left out.", "The remaining notes are on the crystal's structure and ground state.", "Its volume ends 7% smaller than in the measured structure from which it began. The calculation leaves out thermal and zero-point expansion."], "on_the_method": {"known_error": "This sort of defect wasn't checked systematically, but donors' levels deeper than 0.1 eV were 0.4 eV from measured ones on average, and anion vacancies' 0.2 eV."}}, "run_times": {"this_property": ["Our DFT code, r²SCAN DFPT permittivity and Born charges with their ground state (52 atoms, 20 k-points, further k-points of its own for the field's response): 32 s on 16 vCPUs (Intel Xeon).", "Our DFT code, RPA@r²SCAN dielectric matrix at one q-point with its ground state (52 atoms, 2 k-points, 2,254 empty bands, 100 eV screening cutoff): 2.9 min on 16 vCPUs (Intel Xeon).", "Our DFT code, DD-RSH-CAM single point (52 atoms, 12 k-points): 3.9 min on 16 vCPUs (Intel Xeon).", "Our DFT code, DD-RSH-CAM's screened stand-in single point with band energies (52 atoms, 12 k-points, bands at 2 k-points): 3.4 min on 16 vCPUs (Intel Xeon).", "Our DFT code, r²SCAN single point, 2 runs (52 atoms): 7 s (20 k-points) and 10 s (84 k-points) on 16 vCPUs (AMD EPYC).", "Our DFT code, r²SCAN single point with band energies, 4 runs (52 atoms): from 6 s (20 k-points, bands at 10 k-points) to 22 s (20 k-points, bands at 58 k-points) on 16 vCPUs (AMD EPYC), summing to 52 s.", "Our DFT code, HSE06 single point with band energies (52 atoms, 12 k-points, bands at 2 k-points): 2.1 min on 16 vCPUs (AMD EPYC).", "Our DFT code, r²SCAN DFPT Γ-point phonons, permittivity and Born charges with their ground state (52 atoms, 20 k-points): 21 min on 16 vCPUs (Intel Xeon).", "pydefect, finite-size charge corrections, 14 runs: 2 to 3 s each on 4 vCPUs, summing to 34 s.", "Its runs, timed or not, include those on the perfect crystal, and the semilocal search for the defect's structures."]}}